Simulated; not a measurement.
{"material": "amorphous Al₀.₆Ga₀.₄O₁.₅ on SiGe₃", "family": "amorphous insulators on silicon, germanium and other cubic channels", "design": {"channel": "SiGe3", "host": "Al", "guest": "Ga", "share": 0.4, "nitrogen": 0}, "what": "one periodic stack of amorphous Al₀.₆Ga₀.₄O₁.₅ and SiGe₃(001), with two interfaces", "formula": "Al36Ga24Ge64O106Si24", "method": "A stack is periodic, with two abrupt interfaces on SiGe₃(001), and has no native oxide, interlayer, hydrogen or fixed charge. The insulator has just enough extra anions to take the electrons of the faces' cut bonds. The channel is an unstrained, ordered cell of eight atoms, and not a random alloy. The insulator was melted and quenched between the faces by the learned potential PET-MAD, with every mass set to 25 u, under restraints that keep the channel whole, its back bonds free of anions, the anions apart and the film unpolarised. Then r²SCAN relaxed it for up to about eight steps at one k-point, with the channel's inner planes held, and lined up the two sides by the potentials at their atoms. The insulator's edges are medians over 6 cells of the glass alone, which PET-MAD quenched and r²SCAN relaxed. They are from PBE0 with 1/ε∞ of exact exchange, in one snapshot of PET-MAD's zero-point and 300 K vibrations. The channel's edges are HSE06's at r²SCAN's lattice, with the valence edge raised as spin–orbit coupling raises r²SCAN's. The code is our DFT code, but for the channel's lattice and spin–orbit shift and the glass's ε∞, which are VASP's.", "check_against_measurements": {"summary": "This method failed its check, against internal photoemission from one group on 12 channels and photoemission from seven groups on silicon. Between channels, a change in the insulator's conduction edge over the channel's valence edge was 0.68 eV off (root mean square), where 0.5 was allowed and predicting no change gives 0.70. A change of insulator was 0.69 eV off for electrons, against 0.64, and 0.87 for holes, against 0.92. Without silica, both were about twice as far off as predicting no change. Against internal photoemission, the conduction edges of insulators other than silica lay 0.5 eV too low on silicon, on average, and 0.5 eV too high on germanium. Barriers for holes were 0.7 eV too high on average, and Al₂O₃'s and HfO₂'s on silicon 0.9 to 2.3 eV too high. Nine of the alloy channels weren't compared, SiGe among them. The channel's gap, which the barrier for electrons subtracts, is unchecked, as are the density, the permittivity and the bonds.", "properties": {}}, "caveats": ["The potential feels no long-range field, and it sets where the ions near the interface end up, and so the interface's dipole. Melting eight pairs again in r²SCAN moved their mean barriers by up to 0.7 eV, and the standard errors leave that out.", "A stack has a gap if r²SCAN gives it over 0.3 eV at its one k-point. The others are averaged in, and the mean is unsound if they are the majority.", "By our own rule, a cell is partly crystallised if its cations' strongest Bragg peak is over half a perfect crystal's. Glassy ones have 0.15 to 0.4 of it, and some lie between.", "The hybrid's gaps of these glasses can miss those of real films by about 2 eV either way. Silica's is 9.9 eV against a measured 8.9 (Afanas'ev and Stesmans, 2000)."], "this_stack": {"electron_barrier_ev": 1.293, "hole_barrier_ev": 3.974, "r2scan_gap_at_one_k_point_ev": 0.895}, "mean_of_all_stacks": {"electron_barrier_ev": 1.166, "hole_barrier_ev": 4.102, "percent_with_a_gap": 90.0}, "partly_crystallised": false, "strongest_bragg_peak_of_the_cations": 0.236, "mean_atom_of_the_channel_faces": {"bonds_to_insulator_anions": 2.125, "bonds_to_insulator_cations": 0.062, "bonds_along_the_face": 0.0, "share_with_under_four_bonds": 0.062}, "largest_force_left_ev_angstrom": 0.782, "quench_ps": 14.4, "structure_from_learned_potential": {"lattice_angstrom": [[11.229, 0.0, 0.0], [0.0, 11.229, 0.0], [0.0, 0.0, 32.578]], "sites_fractional": [["Ge", 0.9922, 0.9861, 0.4279], ["Ge", 0.267, 0.2778, 0.4234], ["Ge", 0.9778, 0.5262, 0.4359], ["Ge", 0.2928, 0.8163, 0.446], ["Ge", 0.4988, 0.0143, 0.4228], ["Ge", 0.7129, 0.2156, 0.4249], ["Ge", 0.4965, 0.4859, 0.4308], ["Ge", 0.777, 0.7775, 0.4284], ["Ge", 0.3761, 0.1388, 0.3806], ["Ge", 0.3677, 0.6374, 0.3938], ["Ge", 0.8724, 0.1188, 0.3857], ["Ge", 0.8748, 0.6364, 0.383], ["Si", 0.118, 0.3988, 0.3912], ["Si", 0.1464, 0.8823, 0.389], ["Si", 0.625, 0.3751, 0.385], ["Si", 0.6297, 0.8812, 0.3868], ["Si", 0.2516, 0.0048, 0.3437], ["Si", 0.2504, 0.5075, 0.3472], ["Si", 0.7489, 0.9986, 0.3434], ["Si", 0.7511, 0.501, 0.345], ["Ge", 0.0029, 0.2579, 0.3478], ["Ge", 0.0137, 0.7599, 0.3453], ["Ge", 0.5069, 0.2575, 0.3411], ["Ge", 0.5017, 0.7491, 0.3471], ["Ge", 0.1264, 0.1236, 0.3016], ["Ge", 0.3736, 0.3764, 0.3016], ["Ge", 0.1264, 0.6236, 0.3016], ["Ge", 0.3736, 0.8764, 0.3016], ["Ge", 0.6264, 0.1236, 0.3016], ["Ge", 0.8736, 0.3764, 0.3016], ["Ge", 0.6264, 0.6236, 0.3016], ["Ge", 0.8736, 0.8764, 0.3016], ["Ge", 0.0014, 0.9986, 0.2576], ["Ge", 0.2486, 0.2514, 0.2576], ["Ge", 0.0014, 0.4986, 0.2576], ["Ge", 0.2486, 0.7514, 0.2576], ["Ge", 0.5014, 0.9986, 0.2576], ["Ge", 0.7486, 0.2514, 0.2576], ["Ge", 0.5014, 0.4986, 0.2576], ["Ge", 0.7486, 0.7514, 0.2576], ["Ge", 0.3736, 0.1236, 0.2145], ["Ge", 0.3736, 0.6236, 0.2145], ["Ge", 0.8736, 0.1236, 0.2145], ["Ge", 0.8736, 0.6236, 0.2145], ["Si", 0.1264, 0.3764, 0.2145], ["Si", 0.1264, 0.8764, 0.2145], ["Si", 0.6264, 0.3764, 0.2145], ["Si", 0.6264, 0.8764, 0.2145], ["Si", 0.2486, 0.9986, 0.1723], ["Si", 0.2486, 0.4986, 0.1723], ["Si", 0.7486, 0.9986, 0.1723], ["Si", 0.7486, 0.4986, 0.1723], ["Ge", 0.0014, 0.2514, 0.1723], ["Ge", 0.0014, 0.7514, 0.1723], ["Ge", 0.5014, 0.2514, 0.1723], ["Ge", 0.5014, 0.7514, 0.1723], ["Ge", 0.1264, 0.1236, 0.1293], ["Ge", 0.3736, 0.3764, 0.1293], ["Ge", 0.1264, 0.6236, 0.1293], ["Ge", 0.3736, 0.8764, 0.1293], ["Ge", 0.6264, 0.1236, 0.1293], ["Ge", 0.8736, 0.3764, 0.1293], ["Ge", 0.6264, 0.6236, 0.1293], ["Ge", 0.8736, 0.8764, 0.1293], ["Ge", 0.0046, 0.9981, 0.0818], ["Ge", 0.2489, 0.2468, 0.0864], ["Ge", 0.9994, 0.5013, 0.0843], ["Ge", 0.244, 0.7501, 0.0826], ["Ge", 0.5035, 0.9981, 0.0858], ["Ge", 0.7514, 0.2416, 0.0801], ["Ge", 0.5072, 0.4958, 0.0829], ["Ge", 0.7552, 0.7463, 0.0849], ["Ge", 0.365, 0.1087, 0.0444], ["Ge", 0.3655, 0.6096, 0.0414], ["Ge", 0.8762, 0.1053, 0.0322], ["Ge", 0.8532, 0.6037, 0.0383], ["Si", 0.1381, 0.3815, 0.0462], ["Si", 0.1269, 0.8779, 0.0351], ["Si", 0.6264, 0.3681, 0.0353], ["Si", 0.6299, 0.8743, 0.0446], ["Si", 0.2829, 0.975, 0.9941], ["Si", 0.2826, 0.473, 0.9907], ["Si", 0.7513, 0.9531, 0.9915], ["Si", 0.7547, 0.4011, 0.9779], ["Ge", 0.0077, 0.2674, 0.0007], ["Ge", 0.9822, 0.7451, 0.9973], ["Ge", 0.4631, 0.2512, 0.0002], ["Ge", 0.4825, 0.7631, 0.0063], ["O", 0.4, 0.7122, 0.5742], ["Al", 0.6856, 0.7511, 0.8477], ["Ga", 0.3216, 0.1431, 0.6886], ["O", 0.173, 0.1287, 0.7141], ["O", 0.6567, 0.1505, 0.8788], ["O", 0.0381, 0.7178, 0.9475], ["Al", 0.844, 0.0377, 0.6503], ["O", 0.6869, 0.6594, 0.6596], ["O", 0.094, 0.3199, 0.6768], ["O", 0.8877, 0.9087, 0.6185], ["O", 0.7334, 0.5212, 0.9486], ["O", 0.5973, 0.4089, 0.7755], ["O", 0.4099, 0.0397, 0.6593], ["Al", 0.9701, 0.9917, 0.5252], ["Al", 0.6991, 0.5172, 0.7882], ["Ga", 0.3531, 0.1243, 0.9156], ["Al", 0.5102, 0.4338, 0.7317], ["Al", 0.7114, 0.9384, 0.7263], ["O", 0.5586, 0.2576, 0.6136], ["Al", 0.4071, 0.5516, 0.5865], ["Al", 0.3974, 0.8927, 0.675], ["O", 0.7231, 0.2881, 0.9495], ["O", 0.5934, 0.4975, 0.4732], ["Ga", 0.8555, 0.6135, 0.7133], ["O", 0.3606, 0.4078, 0.7485], ["O", 0.1852, 0.6655, 0.5402], ["Al", 0.0944, 0.3684, 0.5584], ["Ga", 0.5357, 0.1817, 0.7583], ["O", 0.609, 0.0382, 0.7464], ["Ga", 0.5829, 0.6853, 0.7073], ["O", 0.4584, 0.5915, 0.7234], ["O", 0.7393, 0.7022, 0.4733], ["O", 0.7368, 0.9406, 0.6738], ["O", 0.8308, 0.7428, 0.8225], ["Al", 0.4307, 0.6475, 0.9198], ["O", 0.0337, 0.6181, 0.4746], ["Ga", 0.3642, 0.3656, 0.5109], ["O", 0.1497, 0.2882, 0.6007], ["O", 0.4912, 0.1884, 0.948], ["O", 0.1204, 0.0301, 0.6279], ["O", 0.4467, 0.013, 0.886], ["Ga", 0.0283, 0.4382, 0.9408], ["O", 0.6911, 0.0297, 0.9558], ["Ga", 0.1486, 0.6164, 0.5947], ["O", 0.2973, 0.2675, 0.8929], ["Al", 0.172, 0.6452, 0.935], ["Ga", 0.4643, 0.1643, 0.5751], ["Al", 0.5003, 0.3005, 0.662], ["O", 0.0703, 0.6174, 0.8284], ["O", 0.3826, 0.1288, 0.7441], ["O", 0.6212, 0.6315, 0.8175], ["O", 0.7305, 0.6719, 0.8929], ["Ga", 0.1037, 0.1927, 0.5007], ["Ga", 0.2141, 0.689, 0.8088], ["O", 0.7093, 0.591, 0.7376], ["Al", 0.4761, 0.6137, 0.8373], ["Al", 0.0777, 0.4777, 0.8556], ["Ga", 0.7753, 0.5029, 0.891], ["O", 0.5547, 0.5739, 0.6004], ["Al", 0.6841, 0.2631, 0.8376], ["O", 0.2356, 0.4209, 0.8394], ["O", 0.9412, 0.5005, 0.6919], ["O", 0.0659, 0.2817, 0.9496], ["O", 0.8942, 0.8719, 0.4459], ["Ga", 0.4994, 0.9179, 0.7628], ["O", 0.7596, 0.4237, 0.6161], ["O", 0.9023, 0.4014, 0.9844], ["O", 0.3872, 0.8768, 0.9861], ["O", 0.1476, 0.4806, 0.7601], ["Al", 0.2504, 0.3885, 0.7856], ["O", 0.5502, 0.4464, 0.671], ["Al", 0.9544, 0.7984, 0.5879], ["O", 0.3187, 0.1155, 0.5768], ["Al", 0.9235, 0.3307, 0.7946], ["O", 0.7993, 0.4986, 0.532], ["Ga", 0.7151, 0.9944, 0.5754], ["Ga", 0.3848, 0.8728, 0.8612], ["O", 0.5961, 0.1196, 0.4519], ["O", 0.4927, 0.7462, 0.871], ["O", 0.2576, 0.0483, 0.9528], ["O", 0.1927, 0.9654, 0.7753], ["O", 0.4487, 0.5272, 0.8813], ["Al", 0.0854, 0.7362, 0.5043], ["O", 0.803, 0.8202, 0.9721], ["O", 0.9857, 0.3098, 0.5222], ["O", 0.9565, 0.6946, 0.7538], ["O", 0.2561, 0.8294, 0.6732], ["O", 0.2695, 0.5059, 0.608], ["Al", 0.8368, 0.3494, 0.5103], ["O", 0.2023, 0.5081, 0.6841], ["O", 0.8402, 0.9183, 0.7571], ["O", 0.5448, 0.7038, 0.9562], ["Al", 0.645, 0.1626, 0.9324], ["O", 0.8217, 0.0066, 0.5353], ["O", 0.6662, 0.8463, 0.5988], ["Ga", 0.8599, 0.5289, 0.584], ["O", 0.3292, 0.3342, 0.989], ["O", 0.2954, 0.725, 0.9196], ["Ga", 0.3172, 0.4323, 0.8933], ["Al", 0.3376, 0.6675, 0.5255], ["Ga", 0.1763, 0.2383, 0.8499], ["O", 0.0852, 0.7559, 0.6146], ["O", 0.3597, 0.5171, 0.9486], ["O", 0.7639, 0.1228, 0.6138], ["O", 0.6932, 0.4131, 0.8556], ["O", 0.0034, 0.0603, 0.4766], ["O", 0.0278, 0.5017, 0.5799], ["Al", 0.7355, 0.5534, 0.4848], ["O", 0.1674, 0.8417, 0.4778], ["Al", 0.1723, 0.1275, 0.5914], ["O", 0.9925, 0.304, 0.7461], ["Al", 0.9327, 0.6383, 0.8024], ["Al", 0.2176, 0.8565, 0.731], ["O", 0.1951, 0.08, 0.8604], ["O", 0.562, 0.1767, 0.8137], ["Ga", 0.1325, 0.9588, 0.8306], ["O", 0.0828, 0.0926, 0.5466], ["Al", 0.7743, 0.7963, 0.6429], ["O", 0.9213, 0.1152, 0.6854], ["Al", 0.2388, 0.11, 0.7635], ["O", 0.2038, 0.1765, 0.4575], ["O", 0.3774, 0.8887, 0.7293], ["O", 0.3881, 0.5151, 0.5342], ["Al", 0.212, 0.3808, 0.6473], ["Al", 0.0675, 0.438, 0.7139], ["O", 0.8495, 0.4543, 0.4603], ["O", 0.3797, 0.3752, 0.4526], ["Al", 0.943, 0.8305, 0.7278], ["O", 0.2155, 0.7115, 0.7519], ["O", 0.0318, 0.3336, 0.8368], ["O", 0.354, 0.6115, 0.8066], ["O", 0.8617, 0.4948, 0.7971], ["O", 0.1589, 0.5122, 0.9018], ["O", 0.2349, 0.8268, 0.8419], ["O", 0.2061, 0.3355, 0.5209], ["Al", 0.0313, 0.2027, 0.705], ["O", 0.3709, 0.7122, 0.4775], ["O", 0.8049, 0.2417, 0.8061], ["Ga", 0.2873, 0.5654, 0.7297], ["O", 0.6945, 0.9154, 0.8387], ["O", 0.976, 0.947, 0.8295], ["O", 0.6145, 0.8172, 0.739], ["O", 0.7526, 0.2515, 0.4764], ["O", 0.3942, 0.9385, 0.4535], ["O", 0.7381, 0.2758, 0.5479], ["O", 0.8699, 0.7613, 0.6862], ["O", 0.4963, 0.7825, 0.6597], ["O", 0.4831, 0.2634, 0.5267], ["O", 0.4709, 0.9415, 0.816], ["Al", 0.7156, 0.2696, 0.6004], ["Al", 0.6488, 0.519, 0.6392], ["Ga", 0.5362, 0.7484, 0.6066], ["O", 0.3427, 0.2877, 0.6591], ["Ga", 0.6315, 0.1879, 0.5119], ["Ga", 0.7112, 0.694, 0.9488], ["O", 0.5849, 0.0703, 0.5506], ["O", 0.9965, 0.8334, 0.5369], ["O", 0.0714, 0.889, 0.7076], ["O", 0.5443, 0.2732, 0.7126], ["Al", 0.8414, 0.9016, 0.8131], ["O", 0.2195, 0.2346, 0.7938], ["Al", 0.5722, 0.0405, 0.847], ["O", 0.1486, 0.5299, 0.9756], ["O", 0.8505, 0.6853, 0.599], ["O", 0.9408, 0.4878, 0.894], ["Ga", 0.1212, 0.888, 0.6514]]}, "structure_after_r2scan": {"lattice_angstrom": [[11.229, 0.0, 0.0], [0.0, 11.229, 0.0], [0.0, 0.0, 32.578]], "sites_fractional": [["Ge", 0.9824, 0.9859, 0.4289], ["Ge", 0.2603, 0.2751, 0.4243], ["Ge", 0.973, 0.5244, 0.4365], ["Ge", 0.2833, 0.8169, 0.4467], ["Ge", 0.4914, 0.0119, 0.4241], ["Ge", 0.7057, 0.215, 0.4257], ["Ge", 0.4898, 0.4847, 0.4304], ["Ge", 0.7721, 0.7764, 0.4292], ["Ge", 0.3716, 0.1382, 0.3814], ["Ge", 0.3611, 0.638, 0.3949], ["Ge", 0.8648, 0.1183, 0.3864], ["Ge", 0.8714, 0.636, 0.3838], ["Si", 0.1142, 0.3971, 0.392], ["Si", 0.1424, 0.8879, 0.3911], ["Si", 0.6197, 0.3742, 0.3856], ["Si", 0.6246, 0.88, 0.388], ["Si", 0.2488, 0.0035, 0.3435], ["Si", 0.2494, 0.506, 0.3473], ["Si", 0.7451, 0.9957, 0.3434], ["Si", 0.7498, 0.4994, 0.3448], ["Ge", 0.0002, 0.2563, 0.3478], ["Ge", 0.0133, 0.7599, 0.3459], ["Ge", 0.5044, 0.2549, 0.341], ["Ge", 0.499, 0.746, 0.3472], ["Ge", 0.1264, 0.1236, 0.3016], ["Ge", 0.3736, 0.3764, 0.3016], ["Ge", 0.1264, 0.6236, 0.3016], ["Ge", 0.3736, 0.8764, 0.3016], ["Ge", 0.6264, 0.1236, 0.3016], ["Ge", 0.8736, 0.3764, 0.3016], ["Ge", 0.6264, 0.6236, 0.3016], ["Ge", 0.8736, 0.8764, 0.3016], ["Ge", 0.0014, 0.9986, 0.2576], ["Ge", 0.2486, 0.2514, 0.2576], ["Ge", 0.0014, 0.4986, 0.2576], ["Ge", 0.2486, 0.7514, 0.2576], ["Ge", 0.5014, 0.9986, 0.2576], ["Ge", 0.7486, 0.2514, 0.2576], ["Ge", 0.5014, 0.4986, 0.2576], ["Ge", 0.7486, 0.7514, 0.2576], ["Ge", 0.3736, 0.1236, 0.2145], ["Ge", 0.3736, 0.6236, 0.2145], ["Ge", 0.8736, 0.1236, 0.2145], ["Ge", 0.8736, 0.6236, 0.2145], ["Si", 0.1264, 0.3764, 0.2145], ["Si", 0.1264, 0.8764, 0.2145], ["Si", 0.6264, 0.3764, 0.2145], ["Si", 0.6264, 0.8764, 0.2145], ["Si", 0.2486, 0.9986, 0.1723], ["Si", 0.2486, 0.4986, 0.1723], ["Si", 0.7486, 0.9986, 0.1723], ["Si", 0.7486, 0.4986, 0.1723], ["Ge", 0.0014, 0.2514, 0.1723], ["Ge", 0.0014, 0.7514, 0.1723], ["Ge", 0.5014, 0.2514, 0.1723], ["Ge", 0.5014, 0.7514, 0.1723], ["Ge", 0.1264, 0.1236, 0.1293], ["Ge", 0.3736, 0.3764, 0.1293], ["Ge", 0.1264, 0.6236, 0.1293], ["Ge", 0.3736, 0.8764, 0.1293], ["Ge", 0.6264, 0.1236, 0.1293], ["Ge", 0.8736, 0.3764, 0.1293], ["Ge", 0.6264, 0.6236, 0.1293], ["Ge", 0.8736, 0.8764, 0.1293], ["Ge", 0.0038, 0.9976, 0.083], ["Ge", 0.251, 0.2445, 0.0874], ["Ge", 0.0006, 0.4995, 0.0841], ["Ge", 0.2482, 0.7484, 0.0851], ["Ge", 0.5037, 0.9978, 0.0867], ["Ge", 0.752, 0.2376, 0.0806], ["Ge", 0.5063, 0.4955, 0.0839], ["Ge", 0.7596, 0.7429, 0.0857], ["Ge", 0.3666, 0.1094, 0.0446], ["Ge", 0.3625, 0.6081, 0.0431], ["Ge", 0.8717, 0.0952, 0.0322], ["Ge", 0.8571, 0.6038, 0.0364], ["Si", 0.1358, 0.3734, 0.0466], ["Si", 0.1331, 0.877, 0.0396], ["Si", 0.6224, 0.3641, 0.0379], ["Si", 0.6275, 0.867, 0.0476], ["Si", 0.2822, 0.9702, 0.9979], ["Si", 0.2621, 0.4722, 0.9965], ["Si", 0.7402, 0.9402, 0.9937], ["Si", 0.7494, 0.3913, 0.9813], ["Ge", 0.0043, 0.2574, 0.002], ["Ge", 0.012, 0.7346, 0.0022], ["Ge", 0.458, 0.2555, 0.0008], ["Ge", 0.4811, 0.7586, 0.009], ["O", 0.3885, 0.7087, 0.5758], ["Al", 0.6631, 0.729, 0.8494], ["Ga", 0.3377, 0.1526, 0.6985], ["O", 0.1809, 0.1299, 0.7184], ["O", 0.6534, 0.1227, 0.8843], ["O", 0.0744, 0.7314, 0.9528], ["Al", 0.8341, 0.032, 0.6534], ["O", 0.6716, 0.655, 0.6626], ["O", 0.0802, 0.3086, 0.6787], ["O", 0.8726, 0.9029, 0.621], ["O", 0.7285, 0.5098, 0.9515], ["O", 0.5893, 0.3767, 0.7684], ["O", 0.4065, 0.0398, 0.6672], ["Al", 0.9634, 0.9892, 0.5264], ["Al", 0.6828, 0.4961, 0.7852], ["Ga", 0.3475, 0.1151, 0.9191], ["Al", 0.4872, 0.422, 0.7289], ["Al", 0.6936, 0.9343, 0.7295], ["O", 0.5484, 0.2525, 0.6124], ["Al", 0.3906, 0.5481, 0.588], ["Al", 0.3834, 0.8918, 0.6785], ["O", 0.7173, 0.2756, 0.9542], ["O", 0.586, 0.4949, 0.4733], ["Ga", 0.8355, 0.6061, 0.7135], ["O", 0.3437, 0.401, 0.7514], ["O", 0.1744, 0.6633, 0.5418], ["Al", 0.0851, 0.3651, 0.5592], ["Ga", 0.5378, 0.1917, 0.7653], ["O", 0.6055, 0.0447, 0.751], ["Ga", 0.5619, 0.6863, 0.71], ["O", 0.4405, 0.5789, 0.7214], ["O", 0.7352, 0.6992, 0.4741], ["O", 0.7258, 0.9356, 0.6772], ["O", 0.8056, 0.7192, 0.8221], ["Al", 0.4304, 0.6411, 0.9222], ["O", 0.0267, 0.6149, 0.4763], ["Ga", 0.3566, 0.3647, 0.5107], ["O", 0.135, 0.2834, 0.6021], ["O", 0.4828, 0.1868, 0.9491], ["O", 0.1026, 0.0249, 0.629], ["O", 0.4324, 0.996, 0.8907], ["Ga", 0.0207, 0.4327, 0.9443], ["O", 0.6708, 0.0232, 0.9625], ["Ga", 0.1337, 0.6133, 0.5951], ["O", 0.283, 0.2528, 0.8935], ["Al", 0.1915, 0.6375, 0.9364], ["Ga", 0.4533, 0.1578, 0.5732], ["Al", 0.486, 0.292, 0.6594], ["O", 0.0518, 0.6036, 0.829], ["O", 0.3846, 0.1036, 0.7587], ["O", 0.6056, 0.5949, 0.8197], ["O", 0.7214, 0.6539, 0.8943], ["Ga", 0.0962, 0.1893, 0.5017], ["Ga", 0.1975, 0.6768, 0.81], ["O", 0.6891, 0.5857, 0.7394], ["Al", 0.4621, 0.5947, 0.8404], ["Al", 0.0647, 0.4694, 0.8586], ["Ga", 0.7668, 0.4878, 0.8938], ["O", 0.5332, 0.5665, 0.6071], ["Al", 0.6835, 0.2359, 0.8456], ["O", 0.22, 0.4109, 0.8399], ["O", 0.9163, 0.4839, 0.696], ["O", 0.0612, 0.2757, 0.9509], ["O", 0.8901, 0.8687, 0.4481], ["Ga", 0.4734, 0.9405, 0.7657], ["O", 0.747, 0.421, 0.6166], ["O", 0.8966, 0.3889, 0.9877], ["O", 0.3837, 0.8698, 0.9882], ["O", 0.1292, 0.4692, 0.7611], ["Al", 0.2298, 0.3762, 0.7867], ["O", 0.5565, 0.4242, 0.6755], ["Al", 0.9394, 0.7955, 0.5889], ["O", 0.3108, 0.1072, 0.5823], ["Al", 0.9108, 0.3161, 0.7967], ["O", 0.7867, 0.494, 0.5325], ["Ga", 0.7056, 0.9906, 0.5778], ["Ga", 0.3671, 0.8491, 0.8679], ["O", 0.5893, 0.1187, 0.4533], ["O", 0.4984, 0.7279, 0.871], ["O", 0.2513, 0.044, 0.9569], ["O", 0.1706, 0.9548, 0.7767], ["O", 0.435, 0.512, 0.8865], ["Al", 0.076, 0.7355, 0.5051], ["O", 0.7855, 0.8141, 0.9716], ["O", 0.9782, 0.3064, 0.5231], ["O", 0.9393, 0.6823, 0.7549], ["O", 0.2427, 0.8274, 0.6744], ["O", 0.2531, 0.5035, 0.6096], ["Al", 0.8295, 0.3463, 0.5106], ["O", 0.1805, 0.4996, 0.6852], ["O", 0.822, 0.9026, 0.7595], ["O", 0.5411, 0.6942, 0.9589], ["Al", 0.6367, 0.1527, 0.9366], ["O", 0.8165, 0.0022, 0.5394], ["O", 0.6509, 0.8436, 0.6023], ["Ga", 0.8467, 0.5258, 0.5838], ["O", 0.3377, 0.3497, 0.9849], ["O", 0.3051, 0.7334, 0.912], ["Ga", 0.3014, 0.4173, 0.8909], ["Al", 0.3272, 0.6661, 0.5265], ["Ga", 0.1561, 0.2227, 0.8522], ["O", 0.069, 0.7506, 0.6164], ["O", 0.3268, 0.5492, 0.9544], ["O", 0.7539, 0.1201, 0.6173], ["O", 0.6841, 0.3823, 0.8649], ["O", 0.9935, 0.0605, 0.4779], ["O", 0.0147, 0.497, 0.5811], ["Al", 0.7287, 0.5499, 0.4844], ["O", 0.1596, 0.8415, 0.4802], ["Al", 0.1618, 0.1227, 0.5936], ["O", 0.9823, 0.2874, 0.749], ["Al", 0.9136, 0.6211, 0.8027], ["Al", 0.2022, 0.8472, 0.7323], ["O", 0.1659, 0.0653, 0.862], ["O", 0.5554, 0.1651, 0.821], ["Ga", 0.1128, 0.9409, 0.8319], ["O", 0.0769, 0.089, 0.5478], ["Al", 0.7594, 0.7928, 0.6451], ["O", 0.9186, 0.0985, 0.6896], ["Al", 0.2312, 0.0954, 0.7687], ["O", 0.203, 0.1761, 0.4606], ["O", 0.3595, 0.8806, 0.7325], ["O", 0.3775, 0.5128, 0.5356], ["Al", 0.1951, 0.3729, 0.6479], ["Al", 0.0481, 0.4254, 0.7152], ["O", 0.8451, 0.4512, 0.4616], ["O", 0.3723, 0.3744, 0.4531], ["Al", 0.9269, 0.8202, 0.7294], ["O", 0.2015, 0.7006, 0.7532], ["O", 0.0166, 0.3245, 0.8399], ["O", 0.338, 0.6, 0.8113], ["O", 0.8425, 0.4755, 0.7974], ["O", 0.1562, 0.5067, 0.9028], ["O", 0.2191, 0.8141, 0.8417], ["O", 0.2007, 0.3327, 0.5237], ["Al", 0.0296, 0.1883, 0.7078], ["O", 0.3601, 0.7109, 0.4788], ["O", 0.7965, 0.224, 0.8104], ["Ga", 0.2667, 0.5558, 0.73], ["O", 0.6795, 0.8954, 0.8421], ["O", 0.9592, 0.9111, 0.8316], ["O", 0.5885, 0.821, 0.7408], ["O", 0.7473, 0.2479, 0.4772], ["O", 0.3903, 0.9359, 0.4559], ["O", 0.7314, 0.2704, 0.5487], ["O", 0.8574, 0.7518, 0.687], ["O", 0.4802, 0.7793, 0.6624], ["O", 0.4737, 0.2588, 0.5268], ["O", 0.456, 0.9256, 0.8206], ["Al", 0.7062, 0.2653, 0.6008], ["Al", 0.6387, 0.513, 0.6423], ["Ga", 0.5206, 0.7445, 0.6094], ["O", 0.3295, 0.2898, 0.6584], ["Ga", 0.6246, 0.1842, 0.5118], ["Ga", 0.7072, 0.6829, 0.9502], ["O", 0.5783, 0.0666, 0.5514], ["O", 0.9868, 0.8305, 0.5385], ["O", 0.0563, 0.878, 0.7093], ["O", 0.4882, 0.2479, 0.7118], ["Al", 0.821, 0.8779, 0.815], ["O", 0.2043, 0.2231, 0.7969], ["Al", 0.5586, 0.0194, 0.8514], ["O", 0.127, 0.523, 0.9779], ["O", 0.8354, 0.6814, 0.5997], ["O", 0.9343, 0.4805, 0.8975], ["Ga", 0.1063, 0.8834, 0.6528]]}, "definitions": "The barrier for holes is the channel's valence edge less the insulator's, and that for electrons is the insulator's conduction edge less the channel's. By our own rule, the glass's valence edge passes over one filled level for every 20 anions, which in oxides usually puts it 0.2 to 0.7 eV under the highest, and with nitrogen can put it further. Its conduction edge passes over up to as many empty levels that are spread over fewer than ten atoms.", "run_times": ["r²SCAN and HSE06 on the channel's crystal in our DFT code (8 atoms): 227 s on 16 vCPUs (AMD EPYC).", "melt, quench and vibrations of the glass with PET-MAD, 6 runs (125 atoms): 2,132 to 4,314 s each on 4 vCPUs (AMD EPYC).", "r²SCAN relaxation of the glass in our DFT code, 6 runs (125 atoms): 94 to 353 s each on 16 vCPUs (AMD EPYC, Intel Xeon).", "levels of the glass in our DFT code, once with HSE06 and twice with dielectric-dependent PBE0, 6 runs (125 atoms): 272 to 484 s each on 16 vCPUs (AMD EPYC, Intel Xeon).", "melt and quench of the insulator on the channel with PET-MAD, 10 runs (254 atoms): 808 to 1,592 s each on 16 vCPUs (AMD EPYC, Intel Xeon).", "r²SCAN relaxation of the stack in our DFT code, 10 runs (254 atoms): 238 to 955 s each on 16 vCPUs (AMD EPYC, Intel Xeon)."]}